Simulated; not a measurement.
{"formula": "HfSe3", "space_group": "P2_1/m", "property": "Seebeck coefficient against doping and temperature", "of": {"carriers": "holes"}, "method": {"name": "Boltzmann equation at a constant relaxation time, on r²SCAN's bands with spin–orbit coupling and without rVV10", "program": "The DFT code and BoltzTraP2 26.3.1", "known_error": "In our tests on 18 doped crystals with gaps under 1 eV in r²SCAN, it missed 76 measured coefficients by 24 μV/K in the median, and nine in ten by under 100. Our checks add no k-points between the lines that a note describes, so a value can occasionally be off by several times what they show, above all where many bands cross near an edge, as in a supercell."}, "notes": ["The undoped values hang on the gap, and the coefficient above all on the assumption that electrons and holes have the same relaxation time. At 300 K they hold only for a perfect crystal, since a real one's defects can outnumber so few carriers.", "Each mass is that of one parabolic band with as many holes and the same conductivity or Seebeck coefficient. Those are of the holes alone, and count the undoped crystal's own among them.", "While one sign of carrier conducts, the coefficient depends on how the relaxation time changes with energy, and not on its length. The second set of values has scattering in proportion to the density of states, which in doped crystals missed measurements by more, nearly always falling short, and sometimes had the wrong sign.", "The highest power factor is sought among the dopings of 10¹⁷ to 10²¹ per cm³ that give the coefficient the carriers' own sign, and leave the Fermi level within 0.5 eV of the gap.", "Doping only moves the Fermi level in the static crystal's bands, which is crude at 10²¹ per cm³. Phonon drag and polarons are left out, and whether the crystal can be so doped or so heated isn't calculated.", "The remaining notes are on the crystal's structure and ground state.", "With spin–orbit coupling a gap in r²SCAN+rVV10 is usually too narrow, so it needn't be nearer the real one than the gap without."], "caution": "Some of these results are doubtful; see the notes after them.", "values": {"net_doping_per_cm3": [1e+18, 1e+19, 1e+20, 1e+21], "seebeck_coefficient_microvolt_per_K": {"300 K": [500, 307, 137, 40], "600 K": [-133, 302, 213, 77], "900 K": [-200, -113, 218, 112]}, "seebeck_coefficient_with_scattering_by_density_of_states_microvolt_per_K": {"300 K": [420, 230, 87, 13], "600 K": [null, 281, 158, 33], "900 K": [-134, -52, 172, 55]}, "seebeck_coefficient_by_axis_microvolt_per_K": {"best conducting": {"300 K": [506, 312, 140, 38], "600 K": [-484, 399, 215, 77], "900 K": [-410, -396, 267, 113]}, "second": {"300 K": [476, 285, 122, 50], "600 K": [483, -7, 202, 78], "900 K": [381, 374, 31, 100]}, "third": {"300 K": [500, 307, 134, 35], "600 K": [178, 359, 206, 75], "900 K": [119, 188, 251, 120]}}, "conductivity_over_relaxation_time_1e18_per_ohm_m_s": {"300 K": [0.043, 0.42, 3.7, 25], "600 K": [0.23, 0.39, 3.2, 24], "900 K": [1.6, 1.5, 3.1, 23]}, "conductivity_over_relaxation_time_by_axis_1e18_per_ohm_m_s": {"best conducting": {"300 K": [0.098, 0.96, 8.8, 58], "600 K": [0.43, 0.85, 7.7, 58], "900 K": [3.6, 2.9, 7.0, 56]}, "second": {"300 K": [0.025, 0.24, 1.9, 13], "600 K": [0.23, 0.28, 1.6, 12], "900 K": [1.2, 1.6, 1.9, 11]}, "third": {"300 K": [0.0062, 0.061, 0.54, 3.0], "600 K": [0.02, 0.052, 0.45, 3.0], "900 K": [0.11, 0.12, 0.4, 3.0]}}, "undoped_seebeck_coefficient_microvolt_per_K": {"300 K": -278, "600 K": -230, "900 K": -209}, "undoped_seebeck_coefficient_with_scattering_by_density_of_states_microvolt_per_K": {"300 K": null, "600 K": null, "900 K": -143}, "undoped_seebeck_coefficient_by_axis_microvolt_per_K": {"best conducting": {"300 K": -775, "600 K": -506, "900 K": -410}, "second": {"300 K": 821, "600 K": 485, "900 K": 381}, "third": {"300 K": null, "600 K": 90, "900 K": 110}}, "undoped_conductivity_over_relaxation_time_1e18_per_ohm_m_s": {"300 K": 0.0014, "600 K": 0.24, "900 K": 1.7}, "undoped_conductivity_over_relaxation_time_by_axis_1e18_per_ohm_m_s": {"best conducting": {"300 K": 0.0028, "600 K": 0.51, "900 K": 3.7}, "second": {"300 K": 0.0012, "600 K": 0.19, "900 K": 1.2}, "third": {"300 K": 0.00015, "600 K": 0.019, "900 K": 0.11}}, "undoped_carriers_of_each_sign_per_cm3": {"300 K": 1.2e+16, "600 K": 2.2e+18, "900 K": 1.6e+19}, "fermi_level_below_the_valence_band_top_eV": {"300 K": [-0.08, -0.02, 0.06, 0.27], "600 K": [-0.18, -0.11, 0.02, 0.25], "900 K": [-0.18, -0.16, -0.03, 0.23]}, "conductivity_mass_in_electron_masses": {"300 K": [0.66, 0.67, 0.76, 1.1], "600 K": [0.82, 0.82, 0.87, 1.2], "900 K": [0.95, 0.95, 0.98, 1.2]}, "seebeck_mass_in_electron_masses": {"300 K": [1.1, 1.1, 1.2, 1.3], "600 K": [1.1, 1.1, 1.2, 1.3], "900 K": [1.2, 1.2, 1.2, 1.4]}, "highest_power_factor_over_relaxation_time_1e10_W_per_m_K2_s": {"300 K": 7.0, "600 K": 16, "900 K": 29}, "doping_at_that_power_factor_per_cm3": {"300 K": 9e+19, "600 K": 2e+20, "900 K": 9e+20}, "seebeck_coefficient_at_that_power_factor_microvolt_per_K": {"300 K": 147, "600 K": 152, "900 K": 119}, "gap_of_these_bands_eV": 0.42}, "structure": {"cell": {"a": 5.404, "b": 3.726, "c": 9.463, "beta": 97.66}, "sites": [["Hf", "2e", 0.2139, 0.25, 0.3435], ["Se", "2e", 0.047, 0.25, 0.8259], ["Se", "2e", 0.6118, 0.25, 0.8307], ["Se", "2e", 0.7372, 0.25, 0.4469]], "relaxed_in": "r²SCAN+rVV10", "starting_structure": "a calculated one from the Materials Project"}, "ground_state": {"method": "r²SCAN+rVV10", "program": "dft", "energy_above_hull_meV_per_atom": 0, "magnetic_order": "none"}, "notes_on_the_results": {"notes": ["The undoped crystal's own electrons and holes change the coefficient by 10 μV/K or more up to 10¹⁹ per cm³ at 600 K and up to 10²⁰ at 900 K, and the second set's often at heavier doping and lower temperature too. Those values, of which some even have their sign reversed, hang on the gap, and on giving electrons and holes the same relaxation time. r²SCAN usually makes a gap too narrow. HSE06 gives these bands a gap of 0.79 eV.", "The bands have a gap of 0.42 eV, against a gap of 0.53 eV without spin–orbit coupling.", "Within 0.3 eV of their top, the valence bands have maxima at Γ (one valley) and at Γ (one valley, 0.23 eV lower).", "The sums count the calculated bands' states within 1.2 eV of the band edges, with BoltzTraP2's limit on the Fermi function's argument (fd._FD_XMAX) set to 60. For the second set, our script finds the mean squared velocity at each energy in bins of 0.005 meV, on up to eight randomly shifted k-meshes.", "BoltzTraP2 interpolated the bands from 1,246 k-points that symmetry leaves distinct, and misses further points near the edges by about 1 meV. The crystal's lattice planes lie up to 9.4 Å apart, so each k-point near a band edge was put on a line of 12 across the zone, at right angles to those planes. As a check, the sums were repeated with lines of half as many, and with a Fourier series that is smoother from one line to the next, each time with other random shifts. That changes the given tables of Seebeck coefficients and conductivities by 4% or less, with a coefficient's size taken as at least 86 μV/K and at most 500. Any that it changes by over 5%, or doesn't give, is null, as is an axis's coefficient wherever its conductivity is. So is any mass or power factor that rests on one, or itself changes by over 10%, or whose best doping isn't settled.", "The values without an axis are for grains of all orientations side by side. In so low a symmetry the axes are the conductivity's principal ones, which are found anew at each doping and temperature. It can conduct under 5% as well along the third as it does at best, so the coefficient there is of little use, and a few carriers of the other sign can set it.", "The remaining notes are on the crystal's structure and ground state.", "At its size, the gap in r²SCAN+rVV10 is typically 20 to 40% too narrow, by our tests, and can be under half the real one."]}, "run_times": {"this_property": ["r²SCAN single point, 2 runs (8 atoms): 6 s (48 k-points) and 12 s (210 k-points) on 4 vCPUs (AMD EPYC).", "r²SCAN single point with band energies (8 atoms, 126 k-points, bands at 191 k-points): 15 s on 16 vCPUs (Intel Xeon).", "r²SCAN single point with band energies, 2 runs (8 atoms, 126 k-points): 10 s (bands at 19 k-points) and 12 s (bands at 24 k-points) on 4 vCPUs (AMD EPYC).", "r²SCAN+SOC single point with band energies, 4 runs (8 atoms, 120 k-points): from 94 s (bands at 64 k-points) to 5.5 min (bands at 253 k-points) on 16 vCPUs, summing to 12 min.", "r²SCAN+SOC single point with band energies, 3 runs (8 atoms, 120 k-points): from 11 min to 21 min (both of those: bands at 207 k-points) on 4 vCPUs (Intel Xeon), summing to 53 min.", "BoltzTraP2, band interpolation and Boltzmann transport, 3 runs (8 atoms, 9 bands): from 71 s to 2.1 min (both of those: 1,246 irreducible k-points) on 4 vCPUs (AMD EPYC), summing to 5.0 min.", "BoltzTraP2, band interpolation and search for valleys (8 atoms, 9 bands, 632 irreducible k-points): 26 s on 4 vCPUs (Intel Xeon).", "Together these used 7.3 vCPU-hours."]}}